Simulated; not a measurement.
{"material": "Pnma IrGe(001) on Fd-3m LuRh₂(100)", "family": "joints between two conductors", "design": {"substrate": "LuRh2", "film": "IrGe", "fit": 1}, "method": "One abrupt interface between two stoichiometric slabs in vacuum, at 0 K, with the film strained to the substrate. Indices are on the axes of each space group's standard setting. Each crystal was relaxed beforehand in r²SCAN+rVV10 in VASP. The learned potential PET-MAD ranked its faces and endings, and with D3 chose the arrangement, and but for magnetic metals and some other magnets set the film's thinning and inner displacements and each slab's far face, which DFT holds as they are. r²SCAN+rVV10 in our DFT code (PAW, 480 eV, dipole correction) relaxed up to 6 Å on each side of the interface, and the same atoms of each slab alone, for up to three pairs of endings. The values are those of the pair with the highest work of separation less the cost of its two cuts, which is the potential's less what the bare slabs gain in DFT.", "check_against_measurements": {"summary": "The works were compared with published values for 30 pairs. The 6 pairs of solid elements, whose values rest on estimated surface energies, were 0.27 J/m² off (root mean square), but the 24 of a metal on a carbide, nitride or boride, mostly measured as liquid drops and then raised by 28% (the median by which the solid metals' calculated surface energies exceed their liquids' measured surface tensions), were 1.3 J/m² too high on average, and their differences hardly beat predicting none (1.15 against 1.26 J/m²). The work functions of 41 faces, nearly all of elements, were 0.31 eV off, and 0.11 eV too low on average. Works between other compounds, and the distance, are unchecked. About a fifth of the library was added after this comparison: most of its magnets, ordered alloys and semimetals, every crystal of over 24 atoms, and those with Pr, Nd or a noble gas.", "properties": {"work of separation": {"bar": "missed, with an error in a change of 1.18 J/m², against a bar of 0.45 and 1.44 for predicting no change", "least_change_taken_as_resolved": "1.45 J/m²"}, "contact potential": {"bar": "missed, with an error in a change of 0.41 eV, against a bar of 0.30 and 0.82 for predicting no change", "least_change_taken_as_resolved": "0.45 eV"}}}, "known_limit": "Where our DFT code holds a lanthanide's 4f shell in the core, it uses pslibrary's PAW files with an added f projector. That projector was set by agreement with VASP, so a repeat in VASP isn't wholly independent.", "warnings": ["The 4f electrons of Lu are held in the core, as for a trivalent atom, by pslibrary's PAW files with an added f projector that was set by agreement with VASP.", "Nothing tests how far the two crystals would react in time, or whether this interface could be grown. Other faces, endings or oxygen contents can give very different values."], "caution": "Some of these results are doubtful; see the notes after them.", "substrate": {"formula": "LuRh2", "space_group": "Fd-3m", "lattice_lengths_A": [7.389, 7.389, 7.389], "face": "(100)", "cells_in_the_ending": 1, "outer_planes_before_relaxing": "Lu, Rh₂ at 0.9 Å, Lu at 1.8 Å, Rh₂ at 2.8 Å", "on_the_relaxed_bare_face": "each element's outermost atom lies at a depth of 0.0 Å for Lu and 0.7 Å for Rh", "bare_work_function_eV": 3.46}, "film": {"formula": "IrGe", "space_group": "Pnma", "lattice_lengths_A": [5.56, 3.551, 6.255], "face": "(001)", "cells_in_the_ending": 1, "outer_planes_before_relaxing": "Ge, Ir at 0.8 Å, Ir at 1.3 Å, Ge at 2.2 Å", "on_the_relaxed_bare_face": "each element's outermost atom lies at a depth of 0.0 Å for Ge and 0.7 Å for Ir", "note": "The lattice lengths are the unstrained crystal's, and the bare levels the strained film's.", "bare_work_function_eV": 4.78}, "fit": "4 cells of IrGe(001) on 3 of LuRh₂(100), with [010] along [001], in 81.9 Å² and 127 atoms; the film is strained by +4.0% and −0.3% in the plane and −1.9% along its normal", "values": {"work_of_separation_J_per_m2": 3.45, "shortest_distance_across_A": 2.34, "contact_potential_eV": 1.31}, "standard_errors": {}, "definitions": {"work_of_separation_J_per_m2": "The energy to part the interface into two relaxed slabs, with the film still strained.", "shortest_distance_across_A": "The shortest distance between an atom of the substrate and one of the film.", "contact_potential_eV": "The film's work function less the substrate's, on the bare faces that join."}, "search": ["the learned potential PET-MAD, with D3's dispersion, relaxed 64 placings of 3 pairs of endings, and has a work of separation of 3.66 J/m² for this one", "LuRh₂ ends, before relaxing and in one cell of its face, in Lu, Rh₂ at 0.9 Å, Lu at 1.8 Å, Rh₂ at 2.8 Å", "IrGe ends, before relaxing and in one cell of its face, in Ge, Ir at 0.8 Å, Ir at 1.3 Å, Ge at 2.2 Å"], "other_endings": ["in the same DFT with LuRh₂ ending in Rh, Lu at 0.9 Å, Rh₂ at 1.8 Å, Lu at 2.8 Å (the cut goes through a plane of Rh₂, and leaves it partly filled, with Rh), which ranks 0.13 J/m² behind: contact potential +0.80 eV and work of separation 3.39 J/m², with a bare work function of 3.98 eV for LuRh₂ and Ge–Rh nearest across (its joined cell's furthest atom, of Rh, moved 2.67 Å; less sure, for a rearranged joined cell)", "in the same DFT with LuRh₂ ending in Rh₂, Lu at 0.9 Å, Rh₂ at 1.8 Å, Lu at 2.8 Å, which ranks 0.24 J/m² behind: contact potential +0.30 eV and work of separation 3.20 J/m², with a bare work function of 4.48 eV for LuRh₂ and Ge–Rh nearest across (its joined cell's furthest atom, of Ge, moved 1.17 Å; less sure, for the start of a reaction or of mixing)"], "bonding": "shortest distance across 2.34 Å (Ge–Rh, the film's atom first); contacts within 1.17 times their covalent radii and 0.7 Å of both atoms' shortest: Ge–Rh 8.5 per nm² at 2.34–2.93 Å, Ir–Lu 14.7 per nm² at 2.71–3.40 Å, Ge–Lu 8.5 per nm² at 2.77–3.13 Å, Ir–Rh 7.3 per nm² at 2.82–3.08 Å", "structure": {"cell_A": [[5.225, 5.225, 0.0], [-10.45, 5.225, 0.0], [0.0, 0.0, 38.4]], "symbols": "Rh Rh Lu Rh Rh Lu Rh Rh Lu Rh Rh Lu Rh Rh Lu Rh Rh Lu Rh Rh Lu Rh Rh Lu Rh Rh Lu Rh Rh Lu Rh Rh Lu Rh Rh Lu Rh Rh Lu Rh Rh Lu Rh Rh Lu Rh Rh Lu Rh Rh Lu Rh Rh Lu Rh Rh Lu Rh Rh Lu Rh Rh Lu Ge Ir Ir Ge Ge Ir Ir Ge Ge Ir Ir Ge Ge Ir Ir Ge Ge Ir Ir Ge Ge Ir Ir Ge Ge Ir Ir Ge Ge Ir Ir Ge Ge Ir Ir Ge Ge Ir Ir Ge Ge Ir Ir Ge Ge Ir Ir Ge Ge Ir Ir Ge Ge Ir Ir Ge Ge Ir Ir Ge Ge Ir Ir Ge", "substrate_atoms": 63, "positions_from_the_learned_potential_A": [[-2.61, 6.49, 7.31], [-7.84, 3.96, 7.31], [-5.23, 5.23, 8.0], [-3.93, 7.84, 9.05], [-1.31, 7.84, 9.06], [-2.62, 5.22, 9.89], [-5.23, 9.16, 10.86], [-5.23, 6.51, 10.86], [-2.61, 7.84, 11.76], [-1.31, 5.23, 12.72], [-3.92, 5.23, 12.72], [-5.23, 7.84, 13.64], [-2.66, 6.53, 14.58], [-2.64, 9.14, 14.58], [-5.12, 5.23, 15.51], [-3.93, 7.81, 16.5], [-1.32, 7.83, 16.38], [-7.74, 5.39, 17.22], [-5.37, 9.27, 18.18], [-5.14, 6.63, 18.63], [-2.94, 8.31, 19.14], [-7.84, 6.49, 7.31], [2.61, 3.96, 7.31], [5.22, 5.23, 8.0], [1.3, 2.61, 9.05], [-6.53, 7.84, 9.06], [-7.84, 5.22, 9.89], [-0.0, 3.94, 10.86], [-0.0, 1.29, 10.86], [-7.84, 7.84, 11.76], [-6.53, 5.23, 12.72], [-9.14, 5.23, 12.72], [-0.0, 2.61, 13.64], [-7.83, 6.53, 14.55], [2.69, 3.89, 14.5], [-10.36, 5.23, 15.44], [1.29, 2.72, 16.34], [-6.5, 7.74, 16.46], [2.62, 5.13, 16.96], [-0.1, 3.9, 18.33], [0.41, 1.33, 18.33], [-7.72, 7.93, 19.28], [2.61, 6.49, 7.31], [-2.62, 3.96, 7.31], [-0.01, 5.23, 8.0], [-3.93, 2.61, 9.05], [-1.31, 2.61, 9.06], [2.61, 5.22, 9.89], [-5.23, 3.94, 10.86], [-0.0, 6.51, 10.86], [-2.61, 2.61, 11.76], [3.92, 5.23, 12.72], [1.31, 5.23, 12.72], [-0.0, 7.84, 13.64], [2.54, 6.55, 14.54], [-2.56, 3.92, 14.61], [-0.15, 5.24, 15.54], [-3.91, 2.73, 16.46], [-1.26, 2.48, 16.41], [-2.64, 5.28, 17.67], [-5.37, 4.05, 18.18], [-0.02, 6.61, 18.23], [-2.19, 2.24, 19.02], [-4.37, 7.03, 31.09], [-6.83, 6.89, 30.45], [-4.87, 4.92, 30.03], [-2.4, 5.07, 29.3], [-6.1, 6.15, 28.22], [-3.61, 6.27, 27.51], [-1.65, 4.31, 26.97], [-4.18, 4.22, 26.22], [-4.34, 7.02, 25.17], [-6.96, 6.85, 24.32], [-4.92, 5.01, 23.84], [-2.48, 5.11, 23.13], [-6.16, 6.15, 21.92], [-3.51, 6.42, 21.21], [-1.77, 4.24, 20.84], [-4.21, 4.33, 20.22], [-0.45, 3.11, 31.09], [-2.91, 2.97, 30.45], [-0.95, 1.0, 30.03], [-8.93, 6.37, 29.3], [-2.18, 2.23, 28.22], [0.31, 2.35, 27.51], [-8.18, 5.62, 26.97], [-0.26, 0.3, 26.22], [-0.42, 3.1, 25.17], [-2.92, 3.03, 24.44], [-0.96, 1.0, 23.94], [-8.99, 6.48, 22.93], [-2.01, 2.18, 22.17], [0.4, 2.5, 21.02], [-8.25, 5.55, 20.58], [-0.31, 0.22, 20.34], [-6.98, 4.42, 31.09], [-4.22, 9.5, 30.45], [-2.26, 7.53, 30.03], [0.22, 7.68, 29.3], [-3.49, 8.76, 28.22], [-6.22, 3.65, 27.51], [0.97, 6.92, 26.97], [-1.56, 6.83, 26.22], [-6.96, 4.41, 25.17], [-4.18, 9.63, 24.38], [-2.3, 7.56, 23.9], [-5.06, 2.54, 23.28], [-3.44, 8.85, 22.17], [-6.28, 3.62, 21.3], [1.06, 7.09, 21.06], [-1.2, 6.52, 20.31], [2.17, 5.72, 31.09], [-0.3, 5.58, 30.45], [1.66, 3.62, 30.03], [-6.32, 8.99, 29.3], [0.43, 4.85, 28.22], [2.92, 4.96, 27.51], [-5.57, 8.23, 26.97], [2.36, 2.91, 26.22], [2.19, 5.71, 25.17], [-0.37, 5.6, 24.4], [1.64, 3.66, 23.91], [-6.24, 8.9, 23.18], [0.34, 4.81, 22.16], [2.86, 4.9, 21.51], [-5.43, 8.27, 20.82], [1.45, 5.17, 19.55]], "relaxed_positions_A": [[-2.61, 6.49, 7.31], [-7.84, 3.96, 7.31], [-5.23, 5.23, 8.0], [-3.93, 7.84, 9.05], [-1.31, 7.84, 9.06], [-2.62, 5.22, 9.89], [-5.23, 9.16, 10.86], [-5.23, 6.51, 10.86], [-2.61, 7.84, 11.76], [-1.31, 5.23, 12.72], [-3.92, 5.23, 12.72], [-5.23, 7.84, 13.64], [-2.66, 6.53, 14.58], [-2.64, 9.14, 14.57], [-5.12, 5.23, 15.51], [-3.92, 7.82, 16.47], [-1.32, 7.81, 16.36], [-7.72, 5.41, 17.24], [-5.34, 9.26, 18.16], [-5.13, 6.64, 18.6], [-2.96, 8.31, 19.15], [-7.84, 6.49, 7.31], [2.61, 3.96, 7.31], [5.22, 5.23, 8.0], [1.3, 2.61, 9.05], [-6.53, 7.84, 9.06], [-7.84, 5.22, 9.89], [-0.0, 3.94, 10.86], [-0.0, 1.29, 10.86], [-7.84, 7.84, 11.76], [-6.53, 5.23, 12.72], [-9.14, 5.23, 12.72], [0.0, 2.61, 13.64], [-7.83, 6.52, 14.55], [2.7, 3.89, 14.5], [-10.33, 5.23, 15.44], [1.31, 2.73, 16.35], [-6.49, 7.74, 16.44], [2.66, 5.11, 16.99], [-0.11, 3.87, 18.34], [0.38, 1.32, 18.28], [-7.71, 7.93, 19.33], [2.61, 6.49, 7.31], [-2.62, 3.96, 7.31], [-0.01, 5.23, 8.0], [-3.93, 2.61, 9.05], [-1.31, 2.61, 9.06], [2.61, 5.22, 9.89], [-5.23, 3.94, 10.86], [-0.0, 6.51, 10.86], [-2.61, 2.61, 11.76], [3.92, 5.23, 12.72], [1.31, 5.23, 12.72], [0.0, 7.84, 13.64], [2.56, 6.54, 14.54], [-2.54, 3.91, 14.59], [-0.12, 5.24, 15.55], [-3.9, 2.72, 16.41], [-1.26, 2.48, 16.39], [-2.62, 5.29, 17.67], [-5.37, 4.02, 18.16], [0.02, 6.61, 18.19], [-2.22, 2.24, 19.03], [-4.39, 7.04, 31.09], [-6.86, 6.9, 30.45], [-4.9, 4.93, 30.03], [-2.43, 5.08, 29.3], [-6.13, 6.16, 28.22], [-3.64, 6.28, 27.51], [-1.68, 4.32, 26.97], [-4.2, 4.23, 26.22], [-4.37, 7.03, 25.17], [-6.99, 6.87, 24.33], [-4.96, 5.03, 23.88], [-2.52, 5.14, 23.14], [-6.16, 6.14, 21.95], [-3.52, 6.45, 21.18], [-1.83, 4.23, 20.82], [-4.25, 4.37, 20.22], [-0.48, 3.12, 31.09], [-2.94, 2.98, 30.45], [-0.98, 1.01, 30.03], [-8.96, 6.38, 29.3], [-2.21, 2.24, 28.22], [0.28, 2.36, 27.51], [-8.21, 5.63, 26.97], [-0.29, 0.31, 26.22], [-0.45, 3.11, 25.17], [-2.97, 3.05, 24.41], [-1.01, 1.02, 23.96], [-9.01, 6.52, 22.92], [-2.0, 2.18, 22.15], [0.37, 2.53, 20.99], [-8.28, 5.57, 20.59], [-0.33, 0.23, 20.3], [-7.01, 4.43, 31.09], [-4.25, 9.51, 30.45], [-2.29, 7.55, 30.03], [0.19, 7.69, 29.3], [-3.52, 8.77, 28.22], [-6.25, 3.66, 27.51], [0.94, 6.93, 26.97], [-1.59, 6.84, 26.22], [-6.99, 4.42, 25.17], [-4.22, 9.67, 24.35], [-2.34, 7.58, 23.91], [-5.11, 2.55, 23.28], [-3.46, 8.85, 22.17], [-6.31, 3.63, 21.28], [1.04, 7.1, 21.09], [-1.19, 6.51, 20.27], [2.14, 5.74, 31.09], [-0.33, 5.6, 30.45], [1.63, 3.63, 30.03], [-6.35, 9.0, 29.3], [0.4, 4.86, 28.22], [2.89, 4.97, 27.51], [-5.59, 8.24, 26.97], [2.33, 2.92, 26.22], [2.16, 5.73, 25.17], [-0.41, 5.62, 24.4], [1.6, 3.69, 23.91], [-6.3, 8.92, 23.19], [0.3, 4.84, 22.16], [2.86, 4.93, 21.48], [-5.45, 8.29, 20.86], [1.39, 5.15, 19.59]], "largest_force_eV_per_A": 0.032}, "notes_on_the_results": {"warnings": ["The joined cell has rearranged, moving an atom of Ge in IrGe by 2.5 Å, and another search could end elsewhere."]}, "run_times": ["structure search with the learned potential PET-MAD and D3 (127 atoms): 577 s on 16 vCPUs (AMD EPYC).", "r²SCAN+rVV10 relaxation of a slab in our DFT code, 6 runs (63 to 127 atoms): 151 to 2,435 s each on 16 vCPUs (AMD EPYC, Intel Xeon).", "r²SCAN+rVV10 single point of a slab in our DFT code, 3 runs (127 atoms): 839 to 1,132 s each on 60 vCPUs (Intel Xeon).", "r²SCAN+rVV10 single point of a slab in our DFT code, 3 runs (63 atoms): 268 to 420 s each on 16 vCPUs (AMD EPYC).", "r²SCAN+rVV10 relaxation of a slab in our DFT code (64 atoms): 152 s on 16 vCPUs (AMD EPYC).", "r²SCAN+rVV10 single point of a slab in our DFT code (64 atoms): 127 s on 16 vCPUs (AMD EPYC)."]}